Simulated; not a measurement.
{"formula": "NbW3S8", "space_group": "Pmm2", "property": "electric field gradients and quadrupole couplings", "method": {"name": "r²SCAN+rVV10", "program": "dft", "known_error": "In our tests on 74 crystals, 83 quadrupole couplings of various elements lay typically 10% from the measured ones, and within 25% four times in five, though small ones can be far off."}, "notes": ["The gradients are for atoms at rest. Vzz is the tensor's principal value of largest size. A coupling is the size of eQVzz/h, for the isotope's tabulated quadrupole moment Q (Stone, IAEA, INDC(NDS)-0833, 2021). A site's number counts its element's sites in the structure's order.", "Spin–orbit coupling is left out, which can move the gradients at and beside W. In our tests it moved some heavy elements' by next to nothing, and Bi's in Bi₂Se₃ by over half.", "We haven't compared a gradient at W1, W2 and W3 with measurement, so the known error doesn't cover it."], "values": {"sites": {"Nb": {"Vzz_1e21_V_per_m2": -6.01, "asymmetry": 0.03, "Vzz_axis": "along b", "isotope": "93Nb", "quadrupole_coupling_size_MHz": 46.5, "highest_NQR_line_MHz": 7.75}, "W1": {"Vzz_1e21_V_per_m2": -18.1, "asymmetry": 0.02}, "W2": {"Vzz_1e21_V_per_m2": -16.1, "asymmetry": 0.12}, "W3": {"Vzz_1e21_V_per_m2": -18.3, "asymmetry": 0.01}, "S1": {"Vzz_1e21_V_per_m2": -5.08, "asymmetry": 0.56, "isotope": "33S", "quadrupole_coupling_size_MHz": 8.53, "highest_NQR_line_MHz": 4.48}, "S2": {"Vzz_1e21_V_per_m2": -5.01, "asymmetry": 0.0, "isotope": "33S", "quadrupole_coupling_size_MHz": 8.41, "highest_NQR_line_MHz": 4.2}, "S3": {"Vzz_1e21_V_per_m2": 3.56, "asymmetry": 0.72, "isotope": "33S", "quadrupole_coupling_size_MHz": 5.97, "highest_NQR_line_MHz": 3.23}, "S4": {"Vzz_1e21_V_per_m2": -4.87, "asymmetry": 0.0, "isotope": "33S", "quadrupole_coupling_size_MHz": 8.17, "highest_NQR_line_MHz": 4.09}}}, "structure": {"cell": {"a": 3.214, "b": 12.32, "c": 5.574}, "sites": [["Nb", "1a", 0, 0, 0], ["W", "1b", 0, 0.5, 0.3382], ["W", "1c", 0.5, 0, 0.5094], ["W", "1d", 0.5, 0.5, 0.8382], ["S", "2g", 0, 0.1253, 0.3434], ["S", "2g", 0, 0.3746, 0.0049], ["S", "2h", 0.5, 0.1285, 0.8336], ["S", "2h", 0.5, 0.3746, 0.5049]], "relaxed_in": "r²SCAN+rVV10", "starting_structure": "a calculated one from the Materials Project"}, "ground_state": {"method": "r²SCAN+rVV10", "program": "dft", "energy_above_hull_meV_per_atom": 12, "magnetic_order": "none"}, "notes_on_the_results": {"notes": ["By Löwdin's projections, Nb's d orbitals hold 4.13 electrons, and dxy + dx²−y² − (dxz + dyz)/2 − dz² is +0.06, with z along the axis of Vzz. These counts move charge from anions to cations, so they compare only between sites with like neighbours, and to about 0.03 electron. A positive imbalance makes Vzz more positive, but uneven p orbitals, which aren't counted, often outweigh it.", "At W1, W2, W3, S1, S2, S3 and S4, a coarser mesh of k-points may change the gradient by up to a quarter, or by 0.04 × 10²¹ V/m² where it is small.", "The remaining notes are on the crystal's structure and ground state.", "The ground state's Fermi level lies about 0.9 eV below a gap of about 0.5 eV, with 1 hole between them for every 12 atoms."]}, "run_times": {"this_property": ["r²SCAN+rVV10 single point with electric field gradients, 2 runs (12 atoms): 14 s (396 k-points) and 19 s (840 k-points) on 16 vCPUs (AMD EPYC).", "r²SCAN+rVV10 single point (12 atoms, 396 k-points): 18 s on 16 vCPUs (AMD EPYC).", "Together these used 14 vCPU-minutes."]}}